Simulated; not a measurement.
{"formula": "Sc4AlSnN2", "space_group": "P-6m2", "property": "optical response and colour of a metal", "method": {"name": "r²SCAN", "program": "dft", "known_error": "In our tests on 21 metals, its reflectance near 633 nm missed the measured one by 4 percentage points in the median, but by 19 to 28 in copper, TiN and AuAl₂, and in an earlier test by 38 in VN."}, "notes": ["The spectrum is that of independent particles, without local fields or spin–orbit coupling. The free electrons' damping isn't calculated, but taken as 0.1 eV. The transitions between bands are smeared by 0.1 eV, and their lifetimes, which would smooth peaks and dips, are left out.", "A reflectance is a flat surface's at normal incidence, and the colour is that of its mirror reflection in daylight. They and ε are means over polarisations. The film is free-standing and has that mean ε, and the sunlight is AM1.5G. The sphere is far smaller than the wavelength, and a value for a range is a mean over photon energy.", "The lowest plasmon is taken as the first energy at which ε₁ rises through zero with an ε₂ under 2, or under 5 if that zero is sharp. The strongest peak of energy loss can lie far higher. Over 8 eV ε₁ often grazes zero, so the plasmon can be many eV wide, and another zero could have counted. Its energy hasn't been tested against measurement."], "values": {"unscreened_plasma_energy_of_free_electrons_eV": 3.88, "least_unscreened_plasma_energy_over_polarisations_eV": 1.61, "polarisation_of_plasmon_and_onset": "across c", "lowest_plasmon_eV": 13.23, "interband_onset_eV": null, "reflectance_percent": {"450 nm": 46, "550 nm": 49, "633 nm": 50, "650 nm": 51}, "permittivity_at_633_nm": {"ε1": -0.02, "ε2": 14}, "interband_ε2": {"0.5 eV": 36, "0.75 eV": 31, "1 eV": 29, "1.25 eV": 27, "1.5 eV": 16, "2 eV": 14, "3 eV": 10, "5 eV": 8.0}, "plasmonic_quality_−ε1/ε2_at_633_nm": 0.0, "colour_CIELAB": {"L*": 75, "a*": 1, "b*": 4, "C*": 4}, "sunlight_absorbed_by_an_opaque_piece_percent": 46, "daylight_through_a_10_nm_film_percent": 36, "width_of_hyperbolic_range_eV": 0.0, "absorption_of_a_small_sphere_in_water_um2_per_um3": {"400 to 700 nm": 20, "700 to 1350 nm": 5.4}, "mean_interband_ε2_from_800_to_2500_nm": 28}, "structure": {"cell": {"a": 3.252, "c": 14.447}, "sites": [["Sc", "2g", 0, 0, 0.331], ["Sc", "2h", "1/3", "2/3", 0.1643], ["Al", "1a", 0, 0, 0], ["Sn", "1d", "1/3", "2/3", 0.5], ["N", "2i", "2/3", "1/3", 0.2501]], "relaxed_in": "r²SCAN", "starting_structure": "a calculated one from the Open Quantum Materials Database"}, "ground_state": {"method": "r²SCAN", "program": "dft", "energy_above_hull_meV_per_atom": 103, "magnetic_order": "none"}, "notes_on_the_results": {"notes": ["The free electrons' plasma energy is 3.88 eV (4.6 across c and 1.6 along c). The plasmon is given for light polarised across c, where the crystal conducts best. That polarisation's ε₁ first rises through zero at 3.32 eV, but with an ε₂ of 7.6 that is too damped to count as a plasmon. The lowest zero that is sharp, or has little loss, is the plasmon at 13.23 eV.", "For light polarised across c, the ε₂ of the transitions between bands is already over 1 at 0.3 eV, the lowest energy that is looked at, so no onset is given. A clear window, in which it stays under 1 just above the plasmon, is looked for only where the plasmon lies under 5 eV.", "At 633 nm, by axis, ε is −4.4 + 15i across c and 8.8 + 13i along c. Depending on the polarisation, it reflects 55% across c and 40% along c, a contrast of 15 points.", "The absorption of a small sphere of it in water has no strong, clear peak between 0.5 and 5 eV, but rises to 54 μm² per μm³ by 5 eV. The sphere's plasmon needs ε₁ near −3.5 and a small ε₂.", "From 0.63 eV to 3.32 eV, ε₁ is negative for one polarisation and positive for another, and that is the widest of several such stretches. But to count as hyperbolic it has to be larger in size than ε₂ in both, and no such range is 0.05 eV wide. Within that stretch it comes nearest at 1.56 eV, where ε is −13 + 18i across c and 10 + 10i along c."]}, "run_times": {"this_property": ["r²SCAN single point with independent-particle optics (8 atoms, 507 k-points, 97 bands, k·p interpolation between the k-points): 58 s on 4 vCPUs (AMD EPYC)."]}}